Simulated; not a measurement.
{"formula": "As2SeS2", "space_group": "P2_1/c", "property": "spin–orbit splittings at the band edges", "method": {"name": "r²SCAN with spin–orbit coupling", "program": "dft", "known_error": "In our tests on 11 semiconductors with no atom heavier than tellurium, r²SCAN's split-off energies were typically 5% under the measured ones (in Carrier and Wei, arXiv:cond-mat/0403409), while its gaps are usually too narrow, and its spin splittings have had only one test against measurement (Sakano et al., arXiv:1205.3005)."}, "notes": ["The bands, and so the gap, were made self-consistent with spin–orbit coupling, with no atom moved.", "The crystal has an inversion, which with time reversal keeps every level twofold, so no band's spins are split.", "Coordinates of k are in the reciprocal axes of the conventional cell.", "The remaining notes are on the crystal's structure and ground state.", "The gap in r²SCAN+rVV10 is typically 20 to 30% too narrow, by our tests."], "caution": "The crystal's structure or ground state is in some doubt; see the notes after the results.", "structure": {"cell": {"a": 4.483, "b": 9.459, "c": 11.922, "beta": 107.48}, "sites": [["As", "4e", 0.053, 0.1288, 0.2786], ["As", "4e", 0.288, 0.673, 0.9832], ["Se", "4e", 0.1803, 0.0825, 0.6633], ["S", "4e", 0.0603, 0.7044, 0.5987], ["S", "4e", 0.3688, 0.6313, 0.3831]], "relaxed_in": "r²SCAN+rVV10", "starting_structure": "a calculated one from the Materials Project"}, "values": {"r²SCAN_gap_without_the_coupling_eV": 1.26, "r²SCAN_gap_with_the_coupling_eV": 1.26, "valence_top_at": "zone-boundary point k = (0.5, 0, 0)", "conduction_bottom_at": "Γ", "valence_spin_splitting_meV": 0, "valence_spin_splitting_coefficient_α_eV_Å": 0, "conduction_spin_splitting_meV": 0, "conduction_spin_splitting_coefficient_α_eV_Å": 0}, "measured": ["Measured on As2S2Se (amorphous): optical gap 1.79 eV (298 K, photon energy where absorption coefficient is about 8 cm-1, optical transmission).", "Measured on As2S2Se (amorphous): optical gap 1.79 eV (298 K, glass; edge at 15% transmission, 0.178 cm thick (absorption about 8 cm-1), optical transmission)."], "ground_state": {"method": "r²SCAN+rVV10", "program": "dft", "energy_above_hull_meV_per_atom": 20, "magnetic_order": "none"}, "notes_on_the_results": {"notes": ["Without the coupling, neither edge is a threefold level that lies clear of the other bands, so no split-off energy is given.", "The remaining notes are on the crystal's structure and ground state.", "The crystal's relaxation moved far from the starting structure.", "The crystal lies 20 meV per atom above another structure of this formula, one from our own calculations in space group P2_1/c too but with its atoms arranged differently."]}, "run_times": {"this_property": ["r²SCAN single point (20 atoms, 20 k-points): 13 s on 4 vCPUs (AMD EPYC).", "r²SCAN single point (20 atoms, 84 k-points): 14 s on 16 vCPUs (AMD EPYC).", "r²SCAN single point with band energies, 2 runs (20 atoms, 20 k-points): 9 s (bands at 19 k-points) and 15 s (bands at 63 k-points) on 16 vCPUs (AMD EPYC).", "r²SCAN+SOC single point with band energies (20 atoms, 20 k-points, with a search for the band edges over many further k-points): 28 s on 16 vCPUs (AMD EPYC).", "Together these used 18 vCPU-minutes."]}}